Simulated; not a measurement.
{"formula": "Hf2V3Mo", "space_group": "R-3m", "property": "magnetic ground state among collinear orders", "method": {"name": "r²SCAN", "program": "dft", "known_error": "On metals of V to Ni other than oxides and halides in our tests, it told rightly whether a magnet has a net moment or is an antiferromagnet in 82 of 96, made strong magnets' net moments 14% too large on average, and gave moments to 13 of 22 that have no magnetic order. Its competing phases and elements may have used any of our builds. Put on one zero, their energies agreed within 0.13 meV per atom in nine of ten, but about one magnetic run in fifty ended in another state."}, "notes": ["The moments are spins alone, and a site's is that within a sphere whose radius is about 0.4 of its atom's shortest bond.", "The values with spin–orbit coupling rest on a further run, with no atom moved and the spins started along c. All the others leave it out.", "The polarisation is averaged over about 0.1 eV.", "Moments that are too large can reverse the polarisation's sign, as they do in iron.", "In our tests r²SCAN made most magnetic metals' net moments too large, a few by over half. A weak moment can be several times too large, and even a large one may not be real."], "caution": "Some of these results are doubtful; see the notes after them.", "structure": {"cell": {"a": 5.308, "c": 12.231}, "sites": [["Hf", "6c", 0, 0, 0.3743], ["V", "9d", 0.5, 0, 0.5], ["Mo", "3a", 0, 0, 0]], "relaxed_in": "r²SCAN", "starting_structure": "a calculated one from the Alexandria database"}, "values": {"magnetic_order": "ferrimagnetic", "kind_of_order_is_decided_in_this_method": false, "net_moment_μB_per_formula_unit": 0.13, "magnetisation_T": 0.015, "site_moments_μB": {"V": [0.3, -0.51]}, "spin_polarisation_at_fermi_level_percent": 0, "with_spin_orbit": {"sizes_of_spin_moments_μB": {"V": {"from": 0.17, "to": 0.34}}}, "without_it_on_the_same_k_points": {"sizes_of_spin_moments_μB": {"V": {"from": 0.22, "to": 0.42}}}, "list_of_orders": [{"order": "the ground state's order (spins opposed in 2/3 of the V–V pairs at 2.65 Å)", "energy_meV_per_magnetic_atom": -1.3}, {"order": "no moments", "energy_meV_per_magnetic_atom": 0}]}, "ground_state": {"method": "r²SCAN", "program": "dft", "energy_above_hull_meV_per_atom": 0}, "notes_on_the_results": {"notes": ["By their coarse meshes of k-points, the list's energies can be several meV off.", "The magnetic order is undecided, since the lowest states are too close to rank with confidence. The values are for one of them. Spins are opposed in 2/3 of the V–V pairs at 2.65 Å. DFT often gives a metal weak moments that the real one lacks, so this one's may not be real.", "This is the lowest state found from eight collinear starts. The list's distances and energies, per V, are from rougher runs with fewer k-points, on the structure relaxed from parallel spins. With the two compared states relaxed and with the full k-points, this state lies 1.9 meV per V below the state without moments."]}}